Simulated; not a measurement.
{"formula": "PbZrO3", "space_group": "Pbam", "property": "infrared spectrum", "method": {"name": "r²SCAN, from the harmonic vibrations at Γ and the Born charges", "program": "dft", "known_error": "In our tests of r²SCAN on 200 measured infrared and Raman lines of 41 crystals, half of the frequencies were within 1.6% and nine in ten within 7%, soft ones worst, but no intensity was compared with a measurement."}, "notes": ["By symmetry, the optical modes are 16Ag + 16B1g + 14B2g + 14B3g, seen in Raman spectra alone; 11B1u + 17B2u + 17B3u, seen in infrared spectra alone; and 12Au, seen in neither.", "The lines are at their harmonic, transverse frequencies. Stability away from Γ wasn't calculated. Only some are described one by one, mostly the strongest. Intensities are areas, averaged over directions and for a mole of the formula as it's written. A relative one has the largest as 100, and is null where symmetry forbids the line. Brackets give the direction of the field that is absorbed. Only the main shares of the kinetic energy are given. A line with no motion named may still stretch bonds.", "The values leave out spin–orbit coupling.", "The remaining notes are on the crystal's structure and ground state.", "The gap in r²SCAN is typically 20 to 30% too narrow, by our tests.", "With spin–orbit coupling a gap in r²SCAN is usually too narrow, so it needn't be nearer the real one than the gap without."], "caution": "The crystal's structure or ground state is in some doubt; see the notes after the results.", "values": {"infrared_active_lines": 45, "strongest_line_cm-1": 197, "its_intensity_km_per_mol": 835, "total_intensity_km_per_mol": 7082, "highest_polar_longitudinal_frequency_cm-1": 753, "lines": [{"frequency_cm-1": 28, "symmetry": "B2g", "relative_intensity": null, "raman_active": true, "kinetic_energy": "Pb 85%"}, {"frequency_cm-1": 66, "symmetry": "B1u (∥ c)", "relative_intensity": 53, "raman_active": false, "kinetic_energy": "O 48%, Pb 34%, Zr 18%"}, {"frequency_cm-1": 175, "symmetry": "B2u (∥ b)", "relative_intensity": 51, "raman_active": false, "kinetic_energy": "O 63%, Zr 29%"}, {"frequency_cm-1": 188, "symmetry": "B2u (∥ b)", "relative_intensity": 53, "raman_active": false, "kinetic_energy": "O 84%"}, {"frequency_cm-1": 197, "symmetry": "B1u (∥ c)", "relative_intensity": 100, "raman_active": false, "kinetic_energy": "O 52%, Zr 46%"}, {"frequency_cm-1": 230, "symmetry": "B3u (∥ a)", "relative_intensity": 71, "raman_active": false, "kinetic_energy": "O 79%, Zr 20%"}, {"frequency_cm-1": 258, "symmetry": "B3u (∥ a)", "relative_intensity": 47, "raman_active": false, "kinetic_energy": "O 76%, Zr 21%"}, {"frequency_cm-1": 484, "symmetry": "B1u (∥ c)", "relative_intensity": 66, "raman_active": false, "kinetic_energy": "O 97%", "motion": "stretches Zr–O"}, {"frequency_cm-1": 493, "symmetry": "B3u (∥ a)", "relative_intensity": 48, "raman_active": false, "kinetic_energy": "O 97%", "motion": "stretches Zr–O"}, {"frequency_cm-1": 777, "symmetry": "B3g", "relative_intensity": null, "raman_active": true, "kinetic_energy": "O 100%", "motion": "stretches Zr–O"}], "all_absorbing_lines_cm-1": [32, 44, 53, 63, 63, 66, 71, 80, 87, 95, 104, 113, 167, 169, 175, 178, 188, 197, 226, 229, 230, 238, 253, 256, 258, 278, 284, 284, 293, 297, 300, 306, 353, 388, 414, 416, 475, 484, 493, 514, 527, 540, 681, 726, 751], "their_relative_intensities": [0, 23, 12, 1, 5, 53, 1, 7, 27, 0, 0, 22, 5, 12, 51, 10, 53, 100, 27, 17, 71, 0, 18, 28, 47, 2, 1, 3, 5, 1, 10, 0, 0, 13, 0, 0, 46, 66, 48, 7, 43, 1, 1, 9, 1]}, "structure": {"cell": {"a": 5.915, "b": 11.827, "c": 8.219}, "sites": [["Pb", "4g", 0.2032, 0.1298, 0], ["Pb", "4h", 0.1942, 0.1237, 0.5], ["Zr", "8i", 0.2398, 0.376, 0.2504], ["O", "4e", 0, 0, 0.2966], ["O", "4f", 0, 0.5, 0.2691], ["O", "4g", 0.1987, 0.9036, 0], ["O", "4h", 0.2235, 0.8446, 0.5], ["O", "8i", 0.0326, 0.2383, 0.2201]], "relaxed_in": "r²SCAN", "starting_structure": "a measured one from the Crystallography Open Database"}, "ground_state": {"method": "r²SCAN", "program": "dft", "energy_above_hull_meV_per_atom": 34, "magnetic_order": "none"}, "notes_on_the_results": {"notes": ["The Born charges, as means over directions and each element's atoms, are 3.44 for Pb, 5.83 for Zr and −3.09 for O.", "The remaining notes are on the crystal's structure and ground state.", "The ground state's band edges weren't searched for again with spin–orbit coupling, so its gap with that may be too wide."]}, "run_times": {"this_property": ["r²SCAN DFPT Γ-point phonons, permittivity and Born charges with their ground state (40 atoms, 16 k-points, 256-point k-mesh for the field's response in a reduced basis): 56 min on 16 vCPUs (AMD EPYC)."]}}